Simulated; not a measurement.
{"material": "amorphous Ge₁₇S₈₃", "nominal_atomic_percent": {"Ge": 17.0, "S": 83.0}, "how_its_cells_were_made": "A learned potential (a NEP) cooled 6 melts of about 100 atoms (starting temperature 1200 K) at 0.7 K/ps, under 0.3 GPa, and another, PET-MAD, annealed them. VASP, in r²SCAN+rVV10 without spin, then relaxed each glass's atoms and volume at 0 K. The melts were cooled under a load, which was chosen to bring six trial glasses near their measured densities. So fast a quench leaves more disorder than a real glass has, and the composition may really crystallise or unmix.", "cell": "Number 6 of 6. One cell's values scatter about the glass's.", "atoms_in_the_cell": {"Ge": 17, "S": 83}, "structure": {"method": "A learned potential's quench, last relaxed in r²SCAN+rVV10 by our DFT code.", "cubic_cell_side_angstrom": 14.108, "positions_angstrom": {"Ge": [[9.03, 9.14, 4.76], [6.82, 1.56, 9.21], [4.28, 10.49, 0.57], [9.94, 12.36, 13.7], [2.9, 4.08, 13.72], [8.9, 7.3, 7.04], [12.94, 4.29, 8.51], [1.01, 9.73, 0.52], [13.24, 1.32, 7.09], [6.72, 11.64, 13.77], [0.07, 7.22, 7.08], [6.94, 4.62, 7.8], [2.42, 10.74, 3.5], [0.69, 6.12, 12.02], [13.05, 12.0, 12.8], [1.81, 7.63, 4.77], [8.63, 13.39, 8.87]], "S": [[12.95, 11.38, 10.61], [1.52, 6.43, 2.92], [6.03, 11.66, 7.66], [2.51, 13.91, 4.51], [9.28, 11.37, 4.71], [8.02, 11.37, 8.14], [9.07, 7.85, 9.23], [13.64, 5.9, 3.1], [12.03, 1.0, 5.23], [13.31, 4.48, 11.69], [9.54, 4.89, 13.35], [1.09, 10.04, 8.02], [8.91, 5.07, 6.87], [10.22, 1.79, 2.16], [1.8, 13.72, 8.34], [0.93, 3.53, 8.68], [11.71, 2.45, 8.27], [7.82, 7.34, 13.22], [13.08, 13.71, 4.17], [7.18, 13.5, 0.82], [7.28, 8.36, 5.92], [1.07, 11.48, 13.24], [0.9, 2.67, 6.8], [1.85, 2.28, 12.89], [13.51, 8.24, 0.09], [1.97, 12.07, 5.26], [13.98, 8.58, 5.32], [3.53, 8.96, 4.28], [2.98, 8.73, 0.27], [9.42, 2.5, 3.94], [10.92, 6.35, 13.14], [0.43, 10.27, 2.59], [2.31, 6.5, 10.53], [4.55, 4.79, 12.38], [4.23, 3.04, 7.88], [11.08, 11.21, 3.68], [8.09, 0.91, 7.47], [9.39, 6.64, 2.42], [13.5, 3.96, 3.73], [13.96, 8.54, 8.89], [10.72, 0.04, 12.58], [13.36, 2.82, 2.01], [2.02, 12.56, 9.98], [4.24, 0.32, 5.5], [3.48, 1.03, 12.62], [3.73, 3.69, 1.65], [10.84, 13.27, 9.03], [12.68, 0.06, 13.25], [7.21, 3.65, 9.8], [13.9, 13.39, 7.77], [7.51, 5.85, 2.04], [13.72, 8.1, 12.15], [8.94, 12.69, 1.56], [7.46, 0.01, 10.66], [11.08, 11.33, 9.88], [7.43, 2.88, 3.53], [5.55, 6.37, 8.06], [5.68, 3.31, 6.45], [9.14, 8.66, 2.56], [11.59, 10.92, 14.07], [5.83, 11.57, 5.63], [8.08, 5.62, 12.07], [9.67, 8.15, 13.04], [8.43, 11.34, 12.38], [4.11, 0.64, 0.44], [1.36, 5.62, 14.07], [6.37, 9.92, 1.06], [11.47, 3.18, 1.29], [10.64, 8.08, 5.87], [2.59, 10.66, 9.23], [12.6, 5.67, 6.8], [3.42, 4.76, 10.67], [5.97, 7.04, 9.96], [12.56, 11.87, 4.93], [4.72, 11.67, 12.8], [6.97, 4.87, 3.76], [5.89, 13.46, 4.76], [5.16, 2.31, 0.99], [3.58, 11.97, 2.08], [4.64, 1.24, 8.83], [2.14, 6.46, 6.65], [7.22, 8.64, 9.63], [12.17, 5.42, 10.25]]}}, "density": {"method": "The volume that VASP's r²SCAN+rVV10 gave after the learned potential's quench.", "known_error": "It was about 4% under the measured density in 32 chalcogenide glasses and films.", "g_per_cm3": 2.3}, "thermal_conductivity": {"method": "Calculated by the harmonic theory of Allen and Feldman, in r²SCAN+rVV10 without spin, by our plane-wave PAW DFT code. That relaxed the cell's atoms again at its volume, to 0.003 eV/Å, and found its force constants by perturbation theory, at 300 eV and Γ. They were interpolated to 4×4×4 wavevectors, with the long-ranged forces of the Born charges. A mode's diffusivity sums its couplings to the others by the heat flux, and we gave that sum's delta function a Gaussian's standard deviation of 0.63 meV, which is four spacings of the lower half of the modes. The modes have Bose–Einstein statistics, and the structure is frozen at every temperature. Anharmonicity, the long free paths of sound waves, any electrons' heat and a film's interfaces are left out.", "known_error": "It usually reads low, and it failed its check on changes. For about 35 chalcogenide glasses and films at room temperature, it gave a median of about 0.75 of the measured value, and 0.6 to 1.15 for eight in ten. Most bulk selenides read about 0.7, as did Ge₂Sb₂Te₅, the best-measured film, while one laboratory's films and two Te-rich glasses mostly read high. It followed the changes among bulk Ge–Ga–Se glasses, but among like tellurides it did worse than assuming none. Other temperatures are unchecked, and many such glasses soften or crystallise below 600 K.", "at_300_k_w_per_m_k": 0.172, "along_x_y_and_z_at_300_k_w_per_m_k": [0.162, 0.198, 0.156], "by_temperature_w_per_m_k": {"100 K": 0.147, "150 K": 0.16, "200 K": 0.166, "250 K": 0.17, "300 K": 0.172, "400 K": 0.174, "500 K": 0.175, "600 K": 0.176}}, "dielectric_response": {"method": "Perturbation theory in r²SCAN+rVV10 by our DFT code, on one shifted k-point, with the ions' part from the harmonic modes at Γ. One soft mode can dominate that part in a cell.", "known_error": "These weren't checked against measurements, and defect levels in a quenched cell's gap can inflate them. In 99 chalcogenide cells the electronic constant was a median 6% above that of a method in VASP, and the static one 9%.", "electronic_dielectric_constant": 4.27, "static_dielectric_constant": 5.12, "mean_born_charges_e": {"Ge": 2.39, "S": -0.49}}, "run_times": ["r²SCAN+rVV10 relaxation, perturbation theory with a field and Allen–Feldman sums in our DFT code (100 atoms): 698 s on 16 vCPUs (AMD EPYC)."]}